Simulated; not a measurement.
{"series": "Core levels after adsorption of compounds of Hf on bare GaAs(110)", "what_changes": "the ligands", "about": "These values are gathered from the members' own records, and the series may have further members that aren't given here. A pair of members is compared in the methods that have both. The methods disagree on it if two put it in opposite orders, each by more than any stated margin, and it's otherwise too close to tell if one is within that margin. Signs are counted likewise. A percentage is null where the mean size is within the margin. Agreement between methods doesn't show that they're right.", "quantities": [{"quantity": "Hf 4f7/2 binding energy from the clean face's vacuum level, in eV", "methods_and_checks": ["Plane-wave PAW DFT in VASP 6.6.1, as the difference of total energies with and without a core hole, corrected on a surface for the hole's periodic images. Each functional takes the same structure, which r²SCAN+rVV10 in our DFT code relaxed, mostly from a learned potential's proposal. Each element's binding energies are tied to one measured line, so the functionals' agreement on their size shows little, and it's their changes between members that test them. The runs have a frozen core, and on our test molecules r²SCAN's 2p shifts of Al, Si, P and S were on average 6 to 7% larger than all-electron PySCF's, by up to 0.6 eV, and some metals' were off by as large a share or more. A small shift whose initial- and final-state parts nearly cancel can be off by a larger one. A member with unlike atoms of an element gives the sort that its note names. Unless the quantity names an element, that atom can be of another element from one member to the next, as the one that binds comes first. Outside metals each face has its own zero, its vacuum level, so a change of binding energy between faces includes that of their potentials, and spectra wouldn't show it as it stands. Members can differ in their site and coverage, and their own records have the known errors."], "members": [{"member": "HfCl4", "note": "4f7/2 of Hf in HfCl4, bonded to 4 Cl, and to 2 As and Ga of the surface; its own record has a doubt; its sort is unchecked against measurements. Its energy was slow to settle, probably as electrons drifted into a level that the hole pulls down, so every functional's value may include some or all of that transfer.", "r²SCAN": 22.17, "HSE06": 22.15, "PBEsol": 21.72}, {"member": "Hf(NMe2)4", "note": "4f7/2 of Hf in Hf(NMe2)4, bonded to 4 N, and to As of the surface; its sort is unchecked against measurements", "r²SCAN": 20.97, "HSE06": 20.95, "PBEsol": 20.59}, {"member": "HfCp(NMe2)3", "note": "4f7/2 of Hf in HfCp(NMe2)3, bonded to 3 N and 5 C; its sort is unchecked against measurements", "r²SCAN": 21.07, "HSE06": 20.98, "PBEsol": 20.76}], "agreement": {"margin": 0.1, "all methods": {"on_each_member's_sign": {"agree": 3, "disagree": 0}, "on_each_pair's_order": {"agree": 2, "disagree": 0, "too_close_to_tell": 1}}, "HSE06 against r²SCAN": {"on_each_member's_sign": {"agree": 3, "disagree": 0}, "on_each_pair's_order": {"agree": 2, "disagree": 0, "too_close_to_tell": 1}, "mean_difference": -0.0433, "mean_absolute_difference_as_percent_of_the_mean_size": 0.2, "mean_absolute_difference_in_changes_between_members_as_percent_of_their_mean_size": 5.8}, "PBEsol against r²SCAN": {"on_each_member's_sign": {"agree": 3, "disagree": 0}, "on_each_pair's_order": {"agree": 2, "disagree": 0, "too_close_to_tell": 1}, "mean_difference": -0.38, "mean_absolute_difference_as_percent_of_the_mean_size": 1.8, "mean_absolute_difference_in_changes_between_members_as_percent_of_their_mean_size": 11.7}}}, {"quantity": "shift of the named atom's line from the free molecule's, in eV", "methods_and_checks": ["Plane-wave PAW DFT in VASP 6.6.1, as the difference of total energies with and without a core hole, corrected on a surface for the hole's periodic images. Each functional takes the same structure, which r²SCAN+rVV10 in our DFT code relaxed, mostly from a learned potential's proposal. Each element's binding energies are tied to one measured line, so the functionals' agreement on their size shows little, and it's their changes between members that test them. The runs have a frozen core, and on our test molecules r²SCAN's 2p shifts of Al, Si, P and S were on average 6 to 7% larger than all-electron PySCF's, by up to 0.6 eV, and some metals' were off by as large a share or more. A small shift whose initial- and final-state parts nearly cancel can be off by a larger one. A member with unlike atoms of an element gives the sort that its note names. Unless the quantity names an element, that atom can be of another element from one member to the next, as the one that binds comes first. Outside metals each face has its own zero, its vacuum level, so a change of binding energy between faces includes that of their potentials, and spectra wouldn't show it as it stands. Members can differ in their site and coverage, and their own records have the known errors."], "members": [{"member": "HfCl4", "note": "4f7/2 of Hf in HfCl4, bonded to 4 Cl, and to 2 As and Ga of the surface; counted from free HfCl4's Hf bonded to 4 Cl; its own record has a doubt; its sort is unchecked against measurements. Its energy was slow to settle, probably as electrons drifted into a level that the hole pulls down, so every functional's value may include some or all of that transfer.", "r²SCAN": -2.1, "HSE06": -2.12, "PBEsol": -2.17}, {"member": "Hf(NMe2)4", "note": "4f7/2 of Hf in Hf(NMe2)4, bonded to 4 N, and to As of the surface; counted from free Hf(NMe2)4's Hf bonded to 4 N; its sort is unchecked against measurements", "r²SCAN": 0.77, "HSE06": 0.76, "PBEsol": 0.67}, {"member": "HfCp(NMe2)3", "note": "4f7/2 of Hf in HfCp(NMe2)3, bonded to 3 N and 5 C; counted from free HfCp(NMe2)3's Hf bonded to 3 N and 5 C; its sort is unchecked against measurements", "r²SCAN": 0.63, "HSE06": 0.6, "PBEsol": 0.59}], "agreement": {"margin": 0.1, "all methods": {"on_each_member's_sign": {"agree": 3, "disagree": 0}, "on_each_pair's_order": {"agree": 2, "disagree": 0, "too_close_to_tell": 1}}, "HSE06 against r²SCAN": {"on_each_member's_sign": {"agree": 3, "disagree": 0}, "on_each_pair's_order": {"agree": 3, "disagree": 0}, "mean_difference": -0.02, "mean_absolute_difference_as_percent_of_the_mean_size": 1.7, "mean_absolute_difference_in_changes_between_members_as_percent_of_their_mean_size": 0.7}, "PBEsol against r²SCAN": {"on_each_member's_sign": {"agree": 3, "disagree": 0}, "on_each_pair's_order": {"agree": 2, "disagree": 0, "too_close_to_tell": 1}, "mean_difference": -0.07, "mean_absolute_difference_as_percent_of_the_mean_size": 6.0, "mean_absolute_difference_in_changes_between_members_as_percent_of_their_mean_size": 2.1}}}, {"quantity": "shift from the substrate's own line, of a surface atom that the species has changed, in eV", "methods_and_checks": ["Plane-wave PAW DFT in VASP 6.6.1, as the difference of total energies with and without a core hole, corrected on a surface for the hole's periodic images. Each functional takes the same structure, which r²SCAN+rVV10 in our DFT code relaxed, mostly from a learned potential's proposal. Each element's binding energies are tied to one measured line, so the functionals' agreement on their size shows little, and it's their changes between members that test them. The runs have a frozen core, and on our test molecules r²SCAN's 2p shifts of Al, Si, P and S were on average 6 to 7% larger than all-electron PySCF's, by up to 0.6 eV, and some metals' were off by as large a share or more. A small shift whose initial- and final-state parts nearly cancel can be off by a larger one. A member with unlike atoms of an element gives the sort that its note names. Unless the quantity names an element, that atom can be of another element from one member to the next, as the one that binds comes first. Outside metals each face has its own zero, its vacuum level, so a change of binding energy between faces includes that of their potentials, and spectra wouldn't show it as it stands. Members can differ in their site and coverage, and their own records have the known errors."], "members": [{"member": "HfCl4", "note": "2p3/2 of surface Ga bonded to 3 As, and to Cl and Hf of the species; its sort is unchecked against measurements", "r²SCAN": 0.28, "HSE06": 0.28, "PBEsol": 0.24}, {"member": "Hf(NMe2)4", "note": "2p3/2 of surface Ga bonded to 3 As, and to N of the species; its sort is unchecked against measurements", "r²SCAN": 0.01, "HSE06": 0.03, "PBEsol": -0.01}, {"member": "HfCp(NMe2)3", "note": "2p3/2 of surface Ga bonded to 3 As, and to N of the species; its sort is unchecked against measurements", "r²SCAN": -0.11, "HSE06": -0.09, "PBEsol": -0.11}], "agreement": {"margin": 0.1, "all methods": {"on_each_member's_sign": {"agree": 1, "disagree": 0, "too_close_to_tell": 2}, "on_each_pair's_order": {"agree": 2, "disagree": 0, "too_close_to_tell": 1}}, "HSE06 against r²SCAN": {"on_each_member's_sign": {"agree": 1, "disagree": 0, "too_close_to_tell": 2}, "on_each_pair's_order": {"agree": 3, "disagree": 0}, "mean_difference": 0.0133, "mean_absolute_difference_as_percent_of_the_mean_size": 10.0, "mean_absolute_difference_in_changes_between_members_as_percent_of_their_mean_size": 5.1}, "PBEsol against r²SCAN": {"on_each_member's_sign": {"agree": 2, "disagree": 0, "too_close_to_tell": 1}, "on_each_pair's_order": {"agree": 2, "disagree": 0, "too_close_to_tell": 1}, "mean_difference": -0.02, "mean_absolute_difference_as_percent_of_the_mean_size": 15.0, "mean_absolute_difference_in_changes_between_members_as_percent_of_their_mean_size": 10.3}}}, {"quantity": "N 1s binding energy from the clean face's vacuum level, in eV", "methods_and_checks": ["Plane-wave PAW DFT in VASP 6.6.1, as the difference of total energies with and without a core hole, corrected on a surface for the hole's periodic images. Each functional takes the same structure, which r²SCAN+rVV10 in our DFT code relaxed, mostly from a learned potential's proposal. Each element's binding energies are tied to one measured line, so the functionals' agreement on their size shows little, and it's their changes between members that test them. The runs have a frozen core, and on our test molecules r²SCAN's 2p shifts of Al, Si, P and S were on average 6 to 7% larger than all-electron PySCF's, by up to 0.6 eV, and some metals' were off by as large a share or more. A small shift whose initial- and final-state parts nearly cancel can be off by a larger one. A member with unlike atoms of an element gives the sort that its note names. Unless the quantity names an element, that atom can be of another element from one member to the next, as the one that binds comes first. Outside metals each face has its own zero, its vacuum level, so a change of binding energy between faces includes that of their potentials, and spectra wouldn't show it as it stands. Members can differ in their site and coverage, and their own records have the known errors."], "members": [{"member": "Hf(NMe2)4", "note": "1s of N in Hf(NMe2)4, bonded to 2 C and Hf, and to Ga of the surface; its sort is unchecked against measurements", "r²SCAN": 403.73, "HSE06": 403.78, "PBEsol": 403.84}, {"member": "HfCp(NMe2)3", "note": "1s of N in HfCp(NMe2)3, bonded to 2 C and Hf, and to Ga of the surface; its sort is unchecked against measurements", "r²SCAN": 403.47, "HSE06": 403.51, "PBEsol": 403.6}], "agreement": {"margin": 0.1, "all methods": {"on_each_member's_sign": {"agree": 2, "disagree": 0}, "on_each_pair's_order": {"agree": 1, "disagree": 0}}, "HSE06 against r²SCAN": {"on_each_member's_sign": {"agree": 2, "disagree": 0}, "on_each_pair's_order": {"agree": 1, "disagree": 0}, "mean_difference": 0.045, "mean_absolute_difference_as_percent_of_the_mean_size": 0.0, "mean_absolute_difference_in_changes_between_members_as_percent_of_their_mean_size": 3.8}, "PBEsol against r²SCAN": {"on_each_member's_sign": {"agree": 2, "disagree": 0}, "on_each_pair's_order": {"agree": 1, "disagree": 0}, "mean_difference": 0.12, "mean_absolute_difference_as_percent_of_the_mean_size": 0.0, "mean_absolute_difference_in_changes_between_members_as_percent_of_their_mean_size": 7.7}}}, {"quantity": "C 1s binding energy from the clean face's vacuum level, in eV", "methods_and_checks": ["Plane-wave PAW DFT in VASP 6.6.1, as the difference of total energies with and without a core hole, corrected on a surface for the hole's periodic images. Each functional takes the same structure, which r²SCAN+rVV10 in our DFT code relaxed, mostly from a learned potential's proposal. Each element's binding energies are tied to one measured line, so the functionals' agreement on their size shows little, and it's their changes between members that test them. The runs have a frozen core, and on our test molecules r²SCAN's 2p shifts of Al, Si, P and S were on average 6 to 7% larger than all-electron PySCF's, by up to 0.6 eV, and some metals' were off by as large a share or more. A small shift whose initial- and final-state parts nearly cancel can be off by a larger one. A member with unlike atoms of an element gives the sort that its note names. Unless the quantity names an element, that atom can be of another element from one member to the next, as the one that binds comes first. Outside metals each face has its own zero, its vacuum level, so a change of binding energy between faces includes that of their potentials, and spectra wouldn't show it as it stands. Members can differ in their site and coverage, and their own records have the known errors."], "members": [{"member": "Hf(NMe2)4", "note": "1s of C in Hf(NMe2)4, bonded to 3 H and N; its sort is unchecked against measurements", "r²SCAN": 290.77, "HSE06": 290.76, "PBEsol": 290.68}, {"member": "HfCp(NMe2)3", "note": "1s of C in HfCp(NMe2)3, bonded to 3 H and N; its sort is unchecked against measurements", "r²SCAN": 290.28, "HSE06": 290.27, "PBEsol": 290.2}], "agreement": {"margin": 0.1, "all methods": {"on_each_member's_sign": {"agree": 2, "disagree": 0}, "on_each_pair's_order": {"agree": 1, "disagree": 0}}, "HSE06 against r²SCAN": {"on_each_member's_sign": {"agree": 2, "disagree": 0}, "on_each_pair's_order": {"agree": 1, "disagree": 0}, "mean_difference": -0.01, "mean_absolute_difference_as_percent_of_the_mean_size": 0.0, "mean_absolute_difference_in_changes_between_members_as_percent_of_their_mean_size": 0.0}, "PBEsol against r²SCAN": {"on_each_member's_sign": {"agree": 2, "disagree": 0}, "on_each_pair's_order": {"agree": 1, "disagree": 0}, "mean_difference": -0.085, "mean_absolute_difference_as_percent_of_the_mean_size": 0.0, "mean_absolute_difference_in_changes_between_members_as_percent_of_their_mean_size": 2.0}}}]}